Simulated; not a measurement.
{"formula": "Ba4Sr3Mg", "space_group": "P4/mmm", "property": "orbital make-up of the electronic states", "method": {"name": "r²SCAN, with Löwdin's projections of the states", "program": "our DFT code", "known_error": "In our tests on 61 crystals, our DFT code and VASP agreed within 0.05 eV on a centre and 1 point on a share nine times in ten, but another choice of orbitals often changes a share by 10 to 60% of itself, and typically moves a centre by 0.1 eV, or by 0.3 for an early metal's d and 0.7 for a metal's p."}, "notes": ["Our DFT code projects the states on free atoms' orbitals, made orthogonal by Löwdin's method, and our own script averages over energy, so counts and shares are approximate."], "caution": "Some of these results are doubtful; see the notes after them.", "values": {"filled_shells": null, "shares_at_the_fermi_level_percent": null}, "structure": {"cell": {"a": 4.305, "c": 24.77}, "sites": [["Ba", "2g", 0, 0, 0.1369], ["Ba", "2g", 0, 0, 0.4115], ["Sr", "1c", 0.5, 0.5, 0], ["Sr", "2h", 0.5, 0.5, 0.2716], ["Mg", "1d", 0.5, 0.5, 0.5]], "relaxed_in": "r²SCAN", "starting_structure": "a calculated one from the Alexandria database"}, "ground_state": {"method": "r²SCAN", "program": "our DFT code", "energy_above_hull_meV_per_atom": 16, "magnetic_order": "ferrimagnetic", "kind_of_order_is_decided_in_this_method": false}, "notes_on_the_results": {"notes": ["A run for this analysis departs from the ground state's: a moment differs by 0.24 μB. So one of the two isn't converged, or they are in different states. For that reason its figures, which follow, don't count as the crystal's values. Filled states per atom, of the shells that this analysis covers, with their centre, and in brackets their mean energies around the 10% and the 90% mark: Ba 5p, 6.0 electrons at −14.64 eV (−14.88 to −14.39). Energies are from the Fermi level, and states are counted down to −17 eV. A shell may have gaps between its marks, and a little weight in a distant band can pull either one far out.", "A run for this analysis departs from the ground state's: a moment differs by 0.24 μB. So one of the two isn't converged, or they are in different states. For that reason its figures, which follow, don't count as the crystal's values. States at the Fermi level, per eV and per atom of each element: Ba 5d 0.835 and Sr 4d 0.583. So the states there are 53% Ba 5d, 28% Sr 4d and 19% in other orbitals. The d shells of Ba and Sr are wide enough to take in part of their neighbours' states, so their shares can be too high. All the states, of both spins, per eV and atom: 0.790 at the Fermi level. Below it they average 1.135 over 0.3 eV and 0.891 over 1.5 eV, and above it 1.628 and 1.751. Averaged over about 0.1 eV, the curve that gives those means has 1.304 at its own Fermi level, so the figures at the Fermi level depend much on how the states are smeared and sampled. Within 1.5 eV of the Fermi level, and averaged over about 0.1 eV, that density is highest (2.08) at +1.25 eV. It is lowest (0.48) at the lower end of that range.", "The remaining notes are on the crystal's structure and ground state.", "The magnetic order is undecided, since a rougher run with opposed spins, which are slight within the atomic spheres, ended near or below parallel spins and wasn't followed up. DFT often gives a metal weak moments that the real one lacks, so this one's may not be real."]}, "run_times": {"this_property": ["Our DFT code, r²SCAN single point with density of states, 8 runs (8 atoms, 675-point k-mesh for the density of states, spin-polarised): from 75 s to 2.3 min (both of those: 507 k-points) on 16 vCPUs (AMD EPYC), summing to 15 min.", "Of these, the runs added for the analysis of the shells (methods run: r²SCAN) used 2.0 vCPU-hours.", "Of these, the runs added for the analysis of the Fermi level (methods run: r²SCAN) used 1.9 vCPU-hours.", "A calculation may also rest on runs that weren't added for it."]}}